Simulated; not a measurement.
{"molecule": "GaH(NH2)", "what": "The cross section and rate for the ionisation of amidohydridogallium by electrons, with its polarisability, in the gas", "formula": "H3GaN", "ligands": {"NH2": "amido"}, "about": "Each species is calculated as one molecule in vacuum, in its lowest form found. Molecules are chosen to fill series, and some have never been made.", "series": ["The ions of MH(NH2), in the gas", "The ions of Ga(NH2)X, in the gas", "The ions of GaHX, in the gas", "The ions of GaHₙ(NH2), in the gas", "The ions of GaH₂₋ₙ(NH2)ₙ, in the gas", "The ions of GaH(NH2)ₙ, in the gas"], "method": {"structure": "The lowest form found of the neutral, a doublet, from starts that the learned potential OrbMol-v2 proposed. It was relaxed in ωB97X-D3(BJ), in PySCF.", "cross_section": "The binary-encounter-Bethe (BEB) model of Kim and Rudd (Phys. Rev. A 50, 3954), a formula with no fitted constant, on the binding and kinetic energies of Hartree–Fock orbitals from PySCF 2.15.1. Those are in def2-TZVP. The level with the largest share (99%) of the orbital that ωB97X-D3(BJ)'s ion lacks is moved to ωB97M-V's vertical ionisation energy, as is any that lies above that, and the others keep Hartree–Fock's energies, which are often too deep. The rates depend strongly on those levels, so they're rougher than the peak. It's the total over all the ions that a collision gives, but leaves out excitation followed by autoionisation. Orbitals of like energies are listed together. Atoms beyond Ne have that basis uncontracted, and SBKJC core potentials, after Huo and Kim (Chem. Phys. Lett. 319, 576). Ionisation from those cores is left out.", "on_G₀W₀'s_levels": "The same sum, on ωB97X-D3(BJ)'s orbitals in that basis, with their binding energies from PySCF's G₀W₀ (density-fitted, by analytic continuation), and with no level moved. Each estimates a band of the photoelectron spectrum, without spin–orbit coupling, though beyond about 20 eV a real band often breaks up into satellites. Levels that DFT puts deeper than 40 eV only keep DFT's energies, and are marked so. A level's make-up is Löwdin's, in the free atoms' orbitals. Each spin has levels of its own, which only roughly stand for the ion's multiplets.", "dipole_and_polarisability": "ωB97M-V without its VV10 term, in PySCF, with all electrons in x2c-TZVPPall and diffuse functions. The polarisability is the electronic part alone, from the dipole in small static fields."}, "checks_against_measurements": ["On 13 measured peak cross sections of main-group molecules (etchants, CO2 and halides of Si, Ga, Ge and Sn), BEB on Hartree–Fock's levels is off by a mean of 1.54 Å² (20.6%), and it misses the limits that were set beforehand (20% in values, 50% in their differences, and 85% of those with the right sign). Its mean signed error is -9.8%, and its largest is 3.71 Å². Its differences between related molecules are 38% off, and 10 of the 11 that are clearly not zero have the right sign. On those 13, BEB on G₀W₀'s levels is off by 22.7%, and misses the limits too. On 7 more (alcohols, oxides of nitrogen and C2H2), which are too few to judge, the two are off by 12.5% and 20.6%, or 16.1% and 19.5% with a rough value for SiMe4.", "The rates, and the cross sections away from the peak, aren't checked.", "On 240 measured photoelectron bands up to 20 eV, of 50 small closed-shell molecules with no metal (matched in order), G₀W₀ is off by a mean of 0.24 eV (1.6%) and at most 1.0 eV, which passes the limit of 3% that was set beforehand. On 58 measured first bands of closed shells, many with heavy atoms, G₀W₀ is off by a mean of 0.15 eV (1.3%) and at most 0.5 eV, which passes the limit of 3% that was set beforehand. Radicals' aren't checked.", "On 16 measured polarisabilities (of hydrides, halides, three metallocenes and OsO4), ωB97M-V is off by a mean of 0.31 Å³ (3.6%), which passes the limit of 6% that was set beforehand, as do its trends. It had no case like this one, so this counts as unchecked."], "vertical_ionisation_energy_eV": {"ωB97M-V": 7.97, "PBE0-D3(BJ)": 8.03, "r²SCAN-D4": 8.15, "B2GP-PLYP-D3(BJ)": 7.98, "CCSD(T)": 7.96}, "Hartree–Fock_orbitals_[binding_eV,kinetic_eV,electrons]": [[8.3, 21.0, 1, "moved to the ionisation energy"], [10.7, 39.7, 2], [12.0, 28.2, 1], [13.0, 31.6, 1], [15.8, 35.1, 1], [16.7, 31.0, 1], [17.3, 35.7, 2], [29.5, 103.3, 2], [31.7, 351.3, 8], [32.1, 297.4, 2], [122.9, 166.8, 6], [178.8, 88.6, 2], [422.5, 601.9, 2]], "BEB_cross_section_Å²": {"8 eV": 0.00435, "10 eV": 0.302, "12 eV": 0.708, "15 eV": 1.53, "20 eV": 2.85, "30 eV": 4.57, "50 eV": 5.93, "70 eV": 6.19, "100 eV": 6.01, "200 eV": 4.88, "500 eV": 3.05, "1000 eV": 1.93}, "its_peak": {"eV": 72, "Å²": 6.2}, "BEB_rate_coefficient_for_Maxwellian_electrons_m³_per_s": {"kT = 2 eV": {"value": 3.8e-16, "with_the_methods'_highest_and_lowest_ionisation_energies": [3.5e-16, 3.8e-16]}, "kT = 3 eV": {"value": 2.3e-15, "with_the_methods'_highest_and_lowest_ionisation_energies": [2.1e-15, 2.3e-15]}, "kT = 5 eV": {"value": 1.1e-14, "with_the_methods'_highest_and_lowest_ionisation_energies": [1.1e-14, 1.1e-14]}, "kT = 10 eV": {"value": 5e-14, "with_the_methods'_highest_and_lowest_ionisation_energies": [4.9e-14, 5e-14]}}, "on_G₀W₀'s_levels": {"G₀W₀_levels_[binding_eV,kinetic_eV,electrons,make-up]": [[8.0, 23.7, 1, "51% Ga 4p, 27% Ga 4s"], [9.9, 41.2, 2, "90% N 2p"], [11.6, 34.4, 1, "41% H 1s, 24% N 2p"], [12.3, 37.1, 1, "40% H 1s, 29% N 2p"], [15.0, 34.9, 1, "47% N 2p, 33% Ga 4s"], [15.5, 32.4, 1, "42% N 2p, 38% Ga 4s"], [16.4, 37.0, 2, "64% N 2p, 32% H 1s"], [25.4, 279.1, 2, "73% Ga 3d"], [26.2, 352.8, 8, "100% Ga 3d"], [26.8, 121.7, 2, "48% N 2s, 26% Ga 3d"], [104.9, 165.6, 6, "100% Ga 3p", "DFT's"], [155.8, 87.9, 2, "99% Ga 3s", "DFT's"], [391.4, 601.4, 2, "100% N 1s", "DFT's"]], "BEB_cross_section_Å²": {"10 eV": 0.291, "12 eV": 0.801, "15 eV": 1.67, "20 eV": 3.11, "30 eV": 4.95, "50 eV": 6.42, "70 eV": 6.71, "100 eV": 6.52, "200 eV": 5.35, "500 eV": 3.37, "1000 eV": 2.15}, "its_peak": {"eV": 72, "Å²": 6.71}, "BEB_rate_coefficient_for_Maxwellian_electrons_m³_per_s": {"kT = 2 eV": 4.1e-16, "kT = 3 eV": 2.5e-15, "kT = 5 eV": 1.2e-14, "kT = 10 eV": 5.4e-14}, "agreement": "Its first level, at 8.01 eV, is within 1% of ωB97M-V's vertical ionisation energy. Its peak is 8% above that on Hartree–Fock's levels, and its rate at kT = 3 eV is 9% above theirs."}, "in_ωB97M-V": {"dipole_moment_D": 0.74, "mean_polarisability_Å³": 6.94}, "atoms_in_ωB97X-D3(BJ)_Å": "Ga 0.000 0.000 0.000; H -0.721 -0.703 -1.230; N -1.066 0.578 1.365; H -2.070 0.476 1.370; H -0.731 1.035 2.196", "run_times": ["ωB97X-D3(BJ) relaxations of a neutral species, with its vibrations, and its single points in four functionals and with spin–orbit coupling, and its ions at that structure, its Hartree–Fock orbitals and its dipole in small fields, in PySCF (5 atoms): 124 s on 4 vCPUs (AMD EPYC).", "ωB97X-D3(BJ) single points of a neutral and its cation, with the neutral's Hartree–Fock orbitals and G0W0 levels, in PySCF (5 atoms): 32 s on 4 vCPUs (AMD EPYC)."]}